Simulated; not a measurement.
{"series": "Wet etching by H₂O₂, as an oxidant, with 3 further water molecules: M(OH) with three M′H₃ groups, one of which leaves", "what_changes": "the elements M and M′", "about": "These values are gathered from the members' own records, and the series may have further members that aren't given here. A pair of members is compared in the methods that have both. The methods disagree on it if two put it in opposite orders, each by more than any stated margin, and it's otherwise too close to tell if one is within that margin. Signs are counted likewise. A percentage is null where the mean size is within the margin. Agreement between methods doesn't show that they're right.", "quantities": [{"quantity": "the free-energy barrier at 25 °C, in kJ/mol, as the largest rise from the separate reactants, their complex or an intermediate", "methods_and_checks": ["Each cluster is a free molecule, whose name gives the bond that breaks after a dash, or as atoms 1 and 2 of its SMILES, and one step's rate isn't a film's etch rate. The functionals' values are def2-TZVPD single points by PySCF 2.15.1, in SMD water unless another continuum is named, on B3LYP-D4's structures, which a learned potential proposed, and with B3LYP-D4's vibrations. Any CCSD(T) is Psi4 1.11's DLPNO, with MP2's correction to the basis limit and ωB97M-V's solvation. The separate reactants are the cluster alone, and the etchant with its waters, each at 1 mol/L but for water, which is pure. Every method's barrier is along the path whose top is the lowest found by ωB97M-V, though it may start from a minimum beside that path, and every method's highest free energy is on that same path, which needn't be the lowest by the other methods. These calculations missed their check against measurements. ωB97M-V's barriers are 13 kJ/mol (17%) off on average for molecules in water, and order 49 of 53 clearly different pairs rightly, but its differences are about as far off as the measured ones are large. Against films' etch rates it's 27 kJ/mol (30%) off for Si, Ge and their compounds, and 44 (54%) too low for metals' oxides. It orders only 24 of 35 clear pairs of films rightly, and wrongly makes nitride faster than silica in dilute HF, and Ge slower than Si in H₂O₂.", "In our oxidations by peroxides, ωB97M-V is on average 14 kJ/mol (about 12% of the barrier) above CCSD(T) at 100 highest saddles whose O–O is over 1.7 Å, by up to 49, but on average level with it at 292 shorter ones. So a barrier with a long O–O is probably too high, and its choice between two mechanisms with unlike O–O lengths is unreliable.", "The products' complex is the lowest oxidised form that was found, which may lie further steps beyond the last saddle."], "members": [{"member": "Si(SiH₃)₂(OH)–SiH₃", "note": "Oxidation in several steps.", "ωB97M-V": 103.2, "PBE0-D3(BJ)": 89.8, "r²SCAN-D4": 67.1, "LC-ωPBE-D3(BJ)": 119.0, "CCSD(T)": 109.2, "ωB97M-V in C-PCM": 110.0}, {"member": "Si(GeH₃)₂(OH)–GeH₃", "note": "Oxidation in several steps.", "ωB97M-V": 91.2, "PBE0-D3(BJ)": 80.4, "r²SCAN-D4": 64.2, "LC-ωPBE-D3(BJ)": 110.1, "ωB97M-V in C-PCM": 89.5}, {"member": "Ge(SiH₃)₂(OH)–SiH₃", "note": "Oxidation in several steps.", "ωB97M-V": 82.1, "PBE0-D3(BJ)": 81.5, "r²SCAN-D4": 65.5, "LC-ωPBE-D3(BJ)": 119.3, "ωB97M-V in C-PCM": 85.2}, {"member": "Ge(GeH₃)₂(OH)–GeH₃", "note": "Oxidation in one step. Its record lists a doubt.", "ωB97M-V": 151.2, "PBE0-D3(BJ)": 143.2, "LC-ωPBE-D3(BJ)": 174.7, "ωB97M-V in C-PCM": 156.7}]}, {"quantity": "the path's highest free energy above the separate reactants at 25 °C, in kJ/mol", "methods_and_checks": ["Each cluster is a free molecule, whose name gives the bond that breaks after a dash, or as atoms 1 and 2 of its SMILES, and one step's rate isn't a film's etch rate. The functionals' values are def2-TZVPD single points by PySCF 2.15.1, in SMD water unless another continuum is named, on B3LYP-D4's structures, which a learned potential proposed, and with B3LYP-D4's vibrations. Any CCSD(T) is Psi4 1.11's DLPNO, with MP2's correction to the basis limit and ωB97M-V's solvation. The separate reactants are the cluster alone, and the etchant with its waters, each at 1 mol/L but for water, which is pure. Every method's barrier is along the path whose top is the lowest found by ωB97M-V, though it may start from a minimum beside that path, and every method's highest free energy is on that same path, which needn't be the lowest by the other methods. These calculations missed their check against measurements. ωB97M-V's barriers are 13 kJ/mol (17%) off on average for molecules in water, and order 49 of 53 clearly different pairs rightly, but its differences are about as far off as the measured ones are large. Against films' etch rates it's 27 kJ/mol (30%) off for Si, Ge and their compounds, and 44 (54%) too low for metals' oxides. It orders only 24 of 35 clear pairs of films rightly, and wrongly makes nitride faster than silica in dilute HF, and Ge slower than Si in H₂O₂.", "In our oxidations by peroxides, ωB97M-V is on average 14 kJ/mol (about 12% of the barrier) above CCSD(T) at 100 highest saddles whose O–O is over 1.7 Å, by up to 49, but on average level with it at 292 shorter ones. So a barrier with a long O–O is probably too high, and its choice between two mechanisms with unlike O–O lengths is unreliable.", "The products' complex is the lowest oxidised form that was found, which may lie further steps beyond the last saddle."], "members": [{"member": "Si(SiH₃)₂(OH)–SiH₃", "ωB97M-V": 103.2, "PBE0-D3(BJ)": 89.8, "r²SCAN-D4": 67.1, "LC-ωPBE-D3(BJ)": 119.0, "CCSD(T)": 109.2, "ωB97M-V in C-PCM": 110.0}, {"member": "Si(GeH₃)₂(OH)–GeH₃", "ωB97M-V": 91.2, "PBE0-D3(BJ)": 80.4, "r²SCAN-D4": 64.2, "LC-ωPBE-D3(BJ)": 110.1, "ωB97M-V in C-PCM": 89.5}, {"member": "Ge(SiH₃)₂(OH)–SiH₃", "ωB97M-V": 82.1, "PBE0-D3(BJ)": 81.5, "r²SCAN-D4": 65.5, "LC-ωPBE-D3(BJ)": 119.3, "ωB97M-V in C-PCM": 85.2}, {"member": "Ge(GeH₃)₂(OH)–GeH₃", "ωB97M-V": 151.2, "PBE0-D3(BJ)": 143.2, "LC-ωPBE-D3(BJ)": 174.7, "ωB97M-V in C-PCM": 156.7}]}, {"quantity": "the free energy of the whole reaction with the neutral reagent, between separate molecules with no explicit water at 25 °C, in kJ/mol", "methods_and_checks": ["Each cluster is a free molecule, whose name gives the bond that breaks after a dash, or as atoms 1 and 2 of its SMILES, and one step's rate isn't a film's etch rate. The functionals' values are def2-TZVPD single points by PySCF 2.15.1, in SMD water unless another continuum is named, on B3LYP-D4's structures, which a learned potential proposed, and with B3LYP-D4's vibrations. Any CCSD(T) is Psi4 1.11's DLPNO, with MP2's correction to the basis limit and ωB97M-V's solvation. The separate reactants are the cluster alone, and the etchant with its waters, each at 1 mol/L but for water, which is pure.", "Against eight measured equilibria, ωB97M-V's net reactions are 28 kJ/mol (109%) too favourable for the four in which HF replaces a borate's OH, and 6 (47%) off on average for the rest."], "members": [{"member": "Si(SiH₃)₂(OH)–SiH₃", "ωB97M-V": -517.2, "PBE0-D3(BJ)": -489.3, "r²SCAN-D4": -503.6, "LC-ωPBE-D3(BJ)": -505.8, "CCSD(T)": -525.8, "ωB97M-V in C-PCM": -519.5}, {"member": "Si(GeH₃)₂(OH)–GeH₃", "ωB97M-V": -446.1, "PBE0-D3(BJ)": -423.2, "r²SCAN-D4": -434.9, "LC-ωPBE-D3(BJ)": -439.2, "CCSD(T)": -451.6, "ωB97M-V in C-PCM": -443.7}, {"member": "Ge(SiH₃)₂(OH)–SiH₃", "ωB97M-V": -440.7, "PBE0-D3(BJ)": -417.7, "r²SCAN-D4": -430.6, "LC-ωPBE-D3(BJ)": -433.0, "CCSD(T)": -446.9, "ωB97M-V in C-PCM": -440.9}, {"member": "Ge(GeH₃)₂(OH)–GeH₃", "ωB97M-V": -363.9, "PBE0-D3(BJ)": -346.2, "r²SCAN-D4": -357.1, "LC-ωPBE-D3(BJ)": -361.5, "CCSD(T)": -368.8, "ωB97M-V in C-PCM": -358.4}], "agreement": {"margin": 4.0, "all methods": {"on_each_member's_sign": {"agree": 4, "disagree": 0}, "on_each_pair's_order": {"agree": 5, "disagree": 0, "too_close_to_tell": 1}}, "PBE0-D3(BJ) against ωB97M-V": {"on_each_member's_sign": {"agree": 4, "disagree": 0}, "on_each_pair's_order": {"agree": 6, "disagree": 0}, "mean_difference": 22.9, "mean_absolute_difference_as_percent_of_the_mean_size": 5.2, "mean_absolute_difference_in_changes_between_members_as_percent_of_their_mean_size": 6.6}, "r²SCAN-D4 against ωB97M-V": {"on_each_member's_sign": {"agree": 4, "disagree": 0}, "on_each_pair's_order": {"agree": 6, "disagree": 0}, "mean_difference": 10.4, "mean_absolute_difference_as_percent_of_the_mean_size": 2.4, "mean_absolute_difference_in_changes_between_members_as_percent_of_their_mean_size": 4.6}, "LC-ωPBE-D3(BJ) against ωB97M-V": {"on_each_member's_sign": {"agree": 4, "disagree": 0}, "on_each_pair's_order": {"agree": 6, "disagree": 0}, "mean_difference": 7.1, "mean_absolute_difference_as_percent_of_the_mean_size": 1.6, "mean_absolute_difference_in_changes_between_members_as_percent_of_their_mean_size": 6.0}, "CCSD(T) against ωB97M-V": {"on_each_member's_sign": {"agree": 4, "disagree": 0}, "on_each_pair's_order": {"agree": 6, "disagree": 0}, "mean_difference": -6.3, "mean_absolute_difference_as_percent_of_the_mean_size": 1.4, "mean_absolute_difference_in_changes_between_members_as_percent_of_their_mean_size": 2.5}, "ωB97M-V in C-PCM against ωB97M-V": {"on_each_member's_sign": {"agree": 4, "disagree": 0}, "on_each_pair's_order": {"agree": 5, "disagree": 0, "too_close_to_tell": 1}, "mean_difference": 1.35, "mean_absolute_difference_as_percent_of_the_mean_size": 0.6, "mean_absolute_difference_in_changes_between_members_as_percent_of_their_mean_size": 5.6}}}]}